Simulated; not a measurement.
{"formula": "Tl5AuCl8", "space_group": "I-4", "property": "electric field gradients and quadrupole couplings", "method": {"name": "r²SCAN+rVV10", "program": "dft", "known_error": "These runs use's own PAW data, which differ from the ground state's."}, "notes": ["The gradients are for atoms at rest. Vzz is the tensor's principal value of largest size. A coupling is the size of eQVzz/h, for the isotope's tabulated quadrupole moment Q (Stone, IAEA, INDC(NDS)-0833, 2021). A site's number counts its element's sites in the structure's order.", "Spin–orbit coupling is left out, which can move the gradients at and beside Tl and Au. In our tests it moved some heavy elements' by next to nothing, and Bi's in Bi₂Se₃ by over half.", "We haven't compared a gradient at Tl1 and Tl2 with measurement, so the known error doesn't cover it."], "caution": "The crystal's structure or ground state is in some doubt; see the notes after the results.", "values": {"sites": {"Tl1": {"Vzz_1e21_V_per_m2": 11.8, "asymmetry": 0.0}, "Tl2": {"Vzz_1e21_V_per_m2": -11.0, "asymmetry": 0.31}, "Au": {"Vzz_1e21_V_per_m2": 1.59, "asymmetry": 0.0, "Vzz_axis": "along c", "isotope": "197Au", "quadrupole_coupling_size_MHz": 21.0, "highest_NQR_line_MHz": 10.5}, "Cl1": {"Vzz_1e21_V_per_m2": 28.3, "asymmetry": 0.12, "isotope": "35Cl", "quadrupole_coupling_size_MHz": 55.9, "highest_NQR_line_MHz": 28.0}, "Cl2": {"Vzz_1e21_V_per_m2": 2.29, "asymmetry": 0.17, "isotope": "35Cl", "quadrupole_coupling_size_MHz": 4.52, "highest_NQR_line_MHz": 2.27}}}, "structure": {"cell": {"a": 8.954, "c": 10.059}, "sites": [["Tl", "2a", 0, 0, 0], ["Tl", "8g", 0.1019, 0.255, 0.6018], ["Au", "2c", 0, 0.5, 0.25], ["Cl", "8g", 0.0599, 0.2492, 0.2539], ["Cl", "8g", 0.0702, 0.311, 0.8959]], "relaxed_in": "r²SCAN+rVV10", "starting_structure": "a calculated one from the Alexandria database"}, "ground_state": {"method": "r²SCAN+rVV10", "program": "dft", "energy_above_hull_meV_per_atom": 47, "magnetic_order": "none"}, "notes_on_the_results": {"notes": ["By Löwdin's projections in the DFT code, Au's d orbitals hold 9.24 electrons, and dxy + dx²−y² − (dxz + dyz)/2 − dz² is −0.59, with z along the axis of Vzz. These counts move charge from anions to cations, so they compare only between sites with like neighbours, and to about 0.03 electron. A positive imbalance makes Vzz more positive, but uneven p orbitals, which aren't counted, often outweigh it.", "The gradient at Au is less sure than the known error says. Those of linear gold(I) were 11 to 38% too small, and those of square-planar gold(III) up to 1.9 mm/s off, most of all where the measured one is near zero.", "The remaining notes are on the crystal's structure and ground state.", "In our tests on compounds of Rh, Ir, Pd, Pt or Au with oxygen or a halogen, so narrow a gap in r²SCAN+rVV10 was typically 45 to 65% narrower than HSE06's, which may itself be too wide."]}, "run_times": {"this_property": ["r²SCAN+rVV10 single point with electric field gradients (14 atoms, 108 k-points): 26 s on 4 vCPUs (Intel Xeon).", "r²SCAN+rVV10 single point (14 atoms, 108 k-points): 43 s on 4 vCPUs (Intel Xeon).", "Together these used 4.6 vCPU-minutes."]}}